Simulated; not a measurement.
{"formula": "Ti3WN4", "space_group": "Pm-3m", "property": "electron–phonon coupling and superconductivity", "method": {"name": "An attempt at harmonic phonons and their coupling to the electrons by linear response in r²SCAN, without spin–orbit coupling", "program": "dft", "known_error": "In our tests, several metals that have been made had an imaginary phonon in PBEsol, and of the 48 that didn't, three had one in r²SCAN."}, "values": {"electron_phonon_coupling_lambda": null, "superconducting_temperature_K": null}, "structure": {"cell": {"a": 4.253}, "sites": [["Ti", "3c", 0, 0.5, 0.5], ["W", "1a", 0, 0, 0], ["N", "1b", 0.5, 0.5, 0.5], ["N", "3d", 0.5, 0, 0]], "relaxed_in": "r²SCAN", "starting_structure": "an ordered model of a disordered alloy, made by putting other elements into a structure from the Materials Project or the Crystallography Open Database and relaxing it with the learned potential PET-OMat"}, "ground_state": {"method": "r²SCAN", "program": "dft", "energy_above_hull_meV_per_atom": 138, "magnetic_order": "none"}, "notes_on_the_results": {"notes": ["No value is given. In r²SCAN it has an imaginary harmonic phonon, of 14.6i meV at Γ. The crystal may distort, or be held by its atoms' own motion, or the functional may be wrong. Over the three modes of that frequency, N has 46% of the atoms' mean square displacement, Ti 43% and W 11%. Of the mean square motion between N and its nearest neighbours (Ti and W), nearly all is across the bonds. The run stops at the first phonon past about 2.5i meV, so any that it hadn't reached may be more strongly imaginary. Spin–orbit coupling is left out, which may matter with W."]}, "run_times": {"this_property": ["r²SCAN single point, 2 runs (8 atoms): 4 s (108 k-points) and 6 s (1,024 k-points) on 4 vCPUs (AMD EPYC).", "r²SCAN relaxation (8 atoms, 500 k-points, 4 steps): 6 s on 4 vCPUs (AMD EPYC).", "r²SCAN DFPT electron–phonon coupling with its ground state, Boltzmann resistivity and Eliashberg equations, stopped early after an imaginary phonon (8 atoms, 9×9×9 k-mesh, 3×3×3 q-mesh): 67 s on 60 vCPUs (AMD EPYC).", "Together these used 68 vCPU-minutes."]}}